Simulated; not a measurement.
{"step": "IrCl(CO)3* → IrCl(CO)2* + CO*", "covered_by": "Ir*, 16 in the cell, or 15.6 a nm²", "face": "IrAl(110)", "about": "Part of a network of reactions for the thermal atomic layer deposition of IrAl on itself. The slab was cut from the crystal at rev-vdW-DF2's lattice (a = 3.006 Å), and is 6.5 Å thick, with its lowest 50% of atoms held and Al and Ir outermost. In rev-vdW-DF2 it had the lowest surface energy, by only 1 to 3%, of 8 endings of 5 low-index faces that aren't polar, each in its smallest cell, at chemical potentials midway between those of the film's equilibria with its two neighbouring solids. In rev-vdW-DF2's tests of this slab with Cl, CO and an adatom, a finer k-mesh than the energies' moved an energy of adsorption by up to 0.04 eV (2.2%), a wider cell (where the site was the same) by 0.02 eV (1.0%), and more held layers by 0.08 eV (4.1%), where the percentages are of those energies' mean size.", "method": "Plane-wave PAW DFT in our DFT code. rev-vdW-DF2 made the structures and vibrations, from starts that learned potentials proposed, and r²SCAN+rVV10, optB88-vdW and RPBE are single points on those structures. optB88-vdW is close kin to rev-vdW-DF2, so their agreement shows little. RPBE has no dispersion, so it binds large fragments too weakly, to the slab and to each other. A star marks what is adsorbed. Energies are electronic, with no zero-point energy unless they say so. PET-MAD ran with D3 dispersion. The slab is Al32Ir32, with its lowest 32 atoms held, in a cell of 1.02 nm² by 27.5 Å, with a dipole correction. Its k-mesh is 2×2 shifted for structures and 3×3 for energies, which are extrapolated from a Gaussian smearing of 0.2 eV. Each energy had a search for lower electronic states. rev-vdW-DF2's also tested for a magnet, and the other methods have spin only where it found one. In a bond or a structure the slab's atoms are marked (s) and the layer's (l), and z is from the slab's highest atom under the layer alone. Atoms count as bonded within 1.22 times the sum of their covalent radii plus 0.1 Å, and hollows of different stacking aren't told apart. Wavenumbers are with the slab held still, so by the reduced mass the stretch of a bond to one of its atoms is too low, by up to about half where that atom is much the lighter. The layer is held still too, so the stretch of a heavy atom's bond to one of its light atoms can be several times too low. The layer serves as the surface. Its atoms stay near their places in the lowest arrangement found in which all touch the slab, and none of the slab's moves by over about 1.8 Å. Each energy is taken against that layer alone. Whatever the equation names is added to the whole layer. Whether such a layer would form, or last at a process's temperature, isn't tested here. Each reactant and product is at its lowest found, in a cell of its own with the whole layer.", "the_layer_alone_in_rev-vdW-DF2": {"copies_by_their_bonds": {"Ir to 1 Al and 2 Ir": 4, "Ir to 2 Al and 2 Ir": 4, "Ir to 2 Al and 1 Ir": 4, "Ir to 1 Al and 1 Ir": 4}, "contacts_of_bonding_length_between_copies": {"Ir–Ir": 44}}, "search": "The learned potential PET-MAD began 18 scans and 40 guesses with the bonds half made, and refined the lowest. Another search began from a low pose of IrCl(CO)3* that DFT had relaxed, and DFT also tried pulling that apart. DFT tried only the lowest few paths, and a lower one may exist. Moves between sites are taken to be faster than the step.", "known_errors": ["Against 15 barriers of small molecules on Ru, Rh, Ir and NiAl, derived from measurements (three are those of functionals that match molecular beams, one of them RPBE), the mean absolute error was 0.41 eV (46% of the mean size) in rev-vdW-DF2, 0.50 (55%) in r²SCAN+rVV10, 0.35 (39%) in optB88-vdW and 0.16 (18%) in RPBE. On average rev-vdW-DF2 put the 7 from the gas 0.56 eV (77%) too low, the 5 splittings on the surface 0.29 eV (31%) too low and the 3 recombinations 0.28 eV (22%) too high. In rev-vdW-DF2, 29 differences between them of over 0.2 eV (0.87 on average) were 58% off, and 86% had the right sign. So rev-vdW-DF2 missed our pass mark (0.2 eV and 25%, with differences under 50% off and 85% right in sign). RPBE met it. Trends between faces are barely tested. No measured case had a halogen, a precursor or a large ligand, or was on Mo or a silicide.", "In all 26 whole reactions that were checked against tabulated enthalpies (of metal halides, carbonyls and RuO₄), all four methods put the way from the gaseous precursor to the film too far uphill, by a mean 1.6 to 1.9 eV a molecule (47% to 57% of the mean size). Their spread doesn't show this error, and how it's shared among the steps is unknown.", "That check is of clean faces. Among spectators only two values were checked, water's binding among O on Ru and CO's barrier to burning among O on Rh (with 0.44 of a layer, against the measured 0.5), and the mean absolute error was 0.18 eV (20% of the mean size) in rev-vdW-DF2, 0.33 (37%) in r²SCAN+rVV10, 0.18 (21%) in optB88-vdW and 0.27 (30%) in RPBE. These are too few for a pass.", "A lower arrangement may exist. A fragment that is no step's reactant has seldom had such a start.", "Of 161 random states and tops on covered faces, a search twice as long from another seed found one lower by over 0.1 eV for 29 (18%), by 1.12 eV at most, and only a higher one for 25. It found one for 1 of the 2 that had none.", "In 14 random cases with no spin in the narrower cells, VASP's r²SCAN+rVV10 gave the saddles' heights over their two ends within 0.008 eV of this program's on average (1.0% of their mean size), and 0.04 eV at worst."], "outcome": "The top is a saddle that was converged on DFT's forces, with a negative curvature along its mode. DFT relaxations from its two sides gave the structures before and after it. Those could stop at 0.05 eV/Å, so either may be a shelf and no true minimum.", "top_above_the_reactants_eV": {"covered": {"rev-vdW-DF2": 0.63, "r²SCAN+rVV10": 0.77, "optB88-vdW": 0.51, "RPBE": 0.46, "range": "0.31 eV, 52% of their mean size (0.26 eV without RPBE)"}}, "top_above_the_free_molecule_eV": {"covered": {"rev-vdW-DF2": -3.46, "r²SCAN+rVV10": -3.88, "optB88-vdW": -3.46, "RPBE": -1.89, "range": "1.99 eV, 63% of their mean size (0.42 eV without RPBE)", "signs": "agree"}, "clean": {"rev-vdW-DF2": -2.94, "r²SCAN+rVV10": -3.34, "optB88-vdW": -2.84, "RPBE": -1.43}}, "rise_of_the_top_from_the_clean_face_eV": {"rev-vdW-DF2": -0.52, "r²SCAN+rVV10": -0.54, "optB88-vdW": -0.62, "RPBE": -0.46, "range": "0.16 eV, 30% of their mean size (0.10 eV without RPBE)", "signs": "agree"}, "rates": {"about": "By transition-state theory, at kT/h over the highest in free energy of the top and the two sides, with no tunnelling, diffusion or count of equivalent paths. Where two fragments meet, a constant is per site, and is to be multiplied by both coverages. The adsorbate's atoms vibrate harmonically on a rigid slab, with imaginary modes and those under 50 cm⁻¹ raised to that, which understates the entropy of what is loosely bound. They leave out the layer's own vibrations and the entropy of its arrangements. The products apart have no energy here, so no rise to them is counted.", "°C": [200, 300, 400], "forward": {"rev-vdW-DF2_zero_point_change_to_the_top_eV": -0.02, "rev-vdW-DF2_prefactor_over_the_top_at_300_°C_per_s": "9.6e+12", "log10_rate_constant_per_s": {"rev-vdW-DF2": [6.4, 7.6, 8.4], "r²SCAN+rVV10": [4.9, 6.3, 7.3], "optB88-vdW": [7.7, 8.7, 9.3], "RPBE": [8.2, 9.1, 9.7], "range": [3.3, 2.8, 2.4], "range_without_RPBE": [2.8, 2.4, 2.0]}}, "from_the_gas": {"about": "Of an ideal gas that is trapped at every collision, and then either leaves or takes this step, on 15 sites a nm².", "collisions_per_site_and_s_at_10_Pa": [4600.0, 4200.0, 3800.0], "log10_chance_per_collision": {"rev-vdW-DF2": [0.0, 0.0, 0.0], "r²SCAN+rVV10": [0.0, 0.0, 0.0], "optB88-vdW": [0.0, 0.0, 0.0], "RPBE": [0.0, 0.0, 0.0], "range": [0.0, 0.0, 0.0], "range_without_RPBE": [0.0, 0.0, 0.0]}}}, "in_rev-vdW-DF2": {"apart": {"IrCl(CO)3*": "Ir to 4 Ir; C to 1 Ir (×2); Cl to 1 Ir"}, "along_the_path": {"before": {"eV_against_the_top_on_the_structures_mesh": -0.12, "parting_Ir1–C6_Å": 2.06, "bonded": "Ir to 3 Ir; C to 1 Ir (×2); Cl to 1 Ir"}, "top": {"eV_against_the_top_on_the_structures_mesh": 0.0, "parting_Ir1–C6_Å": 2.5, "bonded": "Ir to 3 Ir; C to 1 Ir (×2); Cl to 1 Ir"}, "after": {"eV_against_the_top_on_the_structures_mesh": -0.08, "parting_Ir1–C6_Å": 3.18, "bonded": "Ir to 3 Ir; C to 1 Ir (×2); Cl to 1 Ir"}}, "at_the_top": {"bonds_to_the_slab_Å": {"Ir1–Ir(l)": [2.58, 2.8, 2.88], "C2–Ir(l)": [2.03], "C6–Ir(l)": [1.87], "Cl8–Ir(l)": [2.35]}, "own_bonds_Å": {"Ir1–C2": 1.99, "C2–O3": 1.18, "Ir1–C4": 1.89, "C4–O5": 1.15, "Ir1–C6": 2.5, "C6–O7": 1.17, "Ir1–Cl8": 2.45}, "bader_charge_e": -0.37, "bader_charges_e": {"Ir1": 0.47, "C2": 0.83, "O3": -1.06, "C4": 0.97, "O5": -1.07, "C6": 0.89, "O7": -1.08, "Cl8": -0.31}, "work_function_eV": {"the_layer_alone": 5.6, "with_it": 6.04}, "wavenumbers_cm-1": "115i 43 50 51 56 66 95 102 133 222 234 250 287 380 432 435 451 473 478 499 516 1793 1904 2019", "structure_Å": "Ir1 0.00 0.00 4.28; C2 -0.04 1.97 4.52; O3 0.00 2.72 5.43; C4 0.31 -0.62 6.03; O5 0.49 -1.04 7.09; C6 2.49 -0.15 4.23; O7 3.13 0.02 5.19; Cl8 -2.43 -0.28 4.47; Ir(l) 2.05 -0.53 2.45; Ir(l) -0.54 -0.39 1.79; Ir(l) -0.22 2.27 2.52; Ir(l) -3.16 -0.57 2.26"}}, "doubts": ["Some of these results are doubtful; see the notes after them."], "notes_on_the_results": {"doubts": ["On PET-MAD 63 of 112 starts of IrCl(CO)3* broke up, so it may split as it lands. Its state is only the lowest that stayed whole."]}, "run_times": ["a search for a fragment's layers with the learned potential PET-MAD (84 atoms): 1,103 s on 16 vCPUs (AMD EPYC).", "anneals by molecular dynamics, and relaxations with a learned potential, and not DFT (80 atoms): 140 s on one shared H100.", "relaxations with a learned potential, and not DFT (80 atoms): 1 s on one shared H100.", "rev-vdW-DF2 relaxation of a slab in our DFT code, 3 runs (80 atoms): 116 to 237 s each on 16 vCPUs (AMD EPYC, Intel Xeon).", "rev-vdW-DF2 single point on a slab in our DFT code, with a search for lower electronic states, 4 runs (80 to 88 atoms): 33 to 814 s each on 16 vCPUs (AMD EPYC, Intel Xeon).", "a search for a fragment's poses with the learned potential PET-MAD (88 atoms): 1,267 s on 16 vCPUs (Intel Xeon).", "a search for a step's saddles with the learned potential PET-MAD, 2 runs (88 atoms): 678 to 1,193 s each on 16 vCPUs (AMD EPYC, Intel Xeon).", "rev-vdW-DF2 search for a saddle and its ends in our DFT code, with the learned potential PET-MAD choosing the steps, 3 runs (88 atoms): 729 to 3,483 s each on 16 vCPUs (AMD EPYC, Intel Xeon).", "r²SCAN+rVV10 single point on a slab in our DFT code, with a search for lower electronic states, 2 runs (80 to 88 atoms): 196 to 416 s each on 16 vCPUs (Intel Xeon).", "optB88-vdW single point on a slab in our DFT code, with a search for lower electronic states, 2 runs (80 to 88 atoms): 67 to 86 s each on 16 vCPUs (Intel Xeon).", "RPBE single point on a slab in our DFT code, with a search for lower electronic states, 2 runs (80 to 88 atoms): 37 to 55 s each on 16 vCPUs (AMD EPYC, Intel Xeon).", "rev-vdW-DF2 force constants of an adsorbate by finite differences in our DFT code, 2 runs (88 atoms): 347 to 1,218 s each on 16 vCPUs (AMD EPYC, Intel Xeon)."]}